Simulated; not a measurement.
{"formula": "Sr6Au5Bi", "space_group": "Cmmm", "property": "electric field gradients and quadrupole couplings", "method": {"name": "r²SCAN", "program": "dft", "known_error": "These runs use's own PAW data, which differ from the ground state's."}, "notes": ["Spin–orbit coupling is left out, which can move the gradients at and beside Au and Bi. In our tests it moved some heavy elements' by next to nothing, and Bi's in Bi₂Se₃ by over half."], "caution": "Some of these results are doubtful; see the notes after them.", "structure": {"cell": {"a": 5.441, "b": 16.456, "c": 7.784}, "sites": [["Sr", "4k", 0, 0, 0.2397], ["Sr", "8n", 0, 0.3303, 0.2445], ["Au", "2b", 0.5, 0, 0], ["Au", "4i", 0, 0.1658, 0], ["Au", "4j", 0, 0.171, 0.5], ["Bi", "2c", 0.5, 0, 0.5]], "relaxed_in": "r²SCAN", "starting_structure": "a calculated one from the Alexandria database"}, "values": {"sites": {"Sr1": {"Vzz_1e21_V_per_m2": 1.77, "asymmetry": 0.29, "isotope": "87Sr", "quadrupole_coupling_size_MHz": 13.1, "highest_NQR_line_MHz": 2.16}, "Sr2": {"Vzz_1e21_V_per_m2": -1.55, "asymmetry": 0.61, "isotope": "87Sr", "quadrupole_coupling_size_MHz": 11.4, "highest_NQR_line_MHz": 1.84}, "Au1": {"Vzz_1e21_V_per_m2": 9.63, "asymmetry": 0.98, "isotope": "197Au", "quadrupole_coupling_size_MHz": 127, "highest_NQR_line_MHz": 73.1}, "Au2": {"Vzz_1e21_V_per_m2": 2.84, "asymmetry": 0.79, "isotope": "197Au", "quadrupole_coupling_size_MHz": 37.6, "highest_NQR_line_MHz": 20.7}, "Au3": {"Vzz_1e21_V_per_m2": -8.68, "asymmetry": 0.1, "isotope": "197Au", "quadrupole_coupling_size_MHz": 115, "highest_NQR_line_MHz": 57.5}, "Bi": {"Vzz_1e21_V_per_m2": -6.88, "asymmetry": 0.48, "Vzz_axis": "along c", "isotope": "209Bi", "quadrupole_coupling_size_MHz": 70.2, "highest_NQR_line_MHz": 11.5}}}, "ground_state": {"method": "r²SCAN", "program": "dft", "energy_above_hull_meV_per_atom": 74, "magnetic_order": "none"}, "notes_on_the_results": {"notes": ["The gradients are for atoms at rest. Vzz is the tensor's principal value of largest size. A coupling is the size of eQVzz/h, for the isotope's tabulated quadrupole moment Q (Stone, IAEA, INDC(NDS)-0833, 2021, and for Bi arXiv:2503.19488). A site's number counts its element's sites in the structure's order.", "By Löwdin's projections in the DFT code, Bi's p orbital along the axis of Vzz holds 1.30 electrons, and the two across it 1.30 each on average. These counts move charge from anions to cations, so they compare only between sites with like neighbours, and to about 0.03 electron. In our tests an imbalance of under 0.2 electron followed the gradient poorly.", "The gradient at Au1, Au2 and Au3 is less sure than the known error says. Those of linear gold(I) were 11 to 38% too small, and those of square-planar gold(III) up to 1.9 mm/s off, most of all where the measured one is near zero.", "At Sr1, Sr2, Au1, Au2 and Au3, a coarser mesh of k-points may change the gradient by up to a quarter, or by 0.04 × 10²¹ V/m² where it is small.", "Where the asymmetry is near 1, Vzz's sign and axis say little."]}, "run_times": {"this_property": ["r²SCAN single point with electric field gradients (12 atoms, 540 k-points): 62 s on 4 vCPUs (Intel Xeon).", "r²SCAN single point with electric field gradients on a coarser k-mesh as a check (12 atoms, 270 k-points): 39 s on 4 vCPUs (Intel Xeon).", "r²SCAN single point (12 atoms, 270 k-points): 11 s on 16 vCPUs (AMD EPYC).", "Together these used 9.7 vCPU-minutes."]}}